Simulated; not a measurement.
{"formula": "Ca2Cu7Al12", "space_group": "P-3", "property": "Bader charges", "method": {"name": "r²SCAN, with Bader's analysis of the density", "program": "our DFT code", "known_error": "In our tests on over 100 crystals, our DFT code's and VASP's mean charges of an element differed by 0.01 e in the median, and by about 0.3 e at most, in perchlorates, where our DFT code's match a calculation with all the electrons."}, "notes": ["Sites are numbered by element in the order of the structure's list, and are given only where an element's atoms differ by 0.05 e or more.", "A Bader charge is not an oxidation state: in a salt it's usually smaller, and in an alloy it also counts how the atoms share the space.", "Our own script averages the atoms' charges, and gives any maximum of the density on a bond between two like atoms of a non-metal or metalloid to those atoms.", "Electrons between the atoms, as in an electride, count as an atom's unless the density has a maximum there."], "structure": {"cell": {"a": 10.001, "c": 3.929}, "sites": [["Ca", "2d", "1/3", "2/3", 0.2417], ["Cu", "1a", 0, 0, 0], ["Cu", "6g", 0.1199, 0.4089, 0.7441], ["Al", "6g", 0.0488, 0.6165, 0.7479], ["Al", "6g", 0.1157, 0.8503, 0.2428]], "relaxed_in": "r²SCAN", "starting_structure": "a calculated one from the Alexandria database"}, "values": {"mean_charges_e": {"Ca": 1.37, "Cu": -2.5, "Al": 1.23}, "charges_of_unlike_sites_e": {"Cu1": -1.93, "Cu2": -2.59, "Al1": 1.16, "Al2": 1.29}, "mean_basin_volumes_Å3": {"Ca": 13.6, "Cu": 26.0, "Al": 10.9}}, "ground_state": {"method": "r²SCAN", "program": "our DFT code", "energy_above_hull_meV_per_atom": 62, "magnetic_order": "none"}, "run_times": {"this_property": ["Our DFT code, r²SCAN single point with Bader charges (21 atoms, 325 k-points): 27 s on 16 vCPUs (AMD EPYC)."]}}